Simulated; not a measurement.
{"formula": "Tl3BiSb2Te6", "space_group": "C2/m", "property": "orbital make-up of the electronic states", "method": {"name": "r²SCAN+rVV10, with Löwdin's projections of the states", "program": "our DFT code", "known_error": "In our tests on 61 crystals, our DFT code and VASP agreed within 0.05 eV on a centre and 1 point on a share nine times in ten, but another choice of orbitals often changes a share by 10 to 60% of itself, and typically moves a centre by 0.1 eV, or by 0.3 for an early metal's d and 0.7 for a metal's p."}, "notes": ["Our DFT code projects the states on free atoms' orbitals, made orthogonal by Löwdin's method, and our own script averages over energy, so counts and shares are approximate.", "A shell's centre is the mean energy of the middle 80% of its filled states, over all its element's atoms, and its marks are the means around their 10% and 90% points. Its count includes its share of the bonds, so a formally empty shell has one too.", "Energies are from the valence-band top, and states are counted down to −17 eV. A shell may have gaps between its marks, so its centre is a mean and needn't be a level. Weight in a distant band can pull a mark far out, and the centre too.", "The shares of the highest filled and the lowest empty state are means over any states that are degenerate with them. Those within 0.3 eV can differ, since a flatter band nearby can outweigh that state.", "The rest of the states lies in shells that aren't named, such as most elements' outer s, or in no orbital, as between the atoms.", "These states are calculated without spin–orbit coupling, which would split Bi 6p, Sb 5p, Te 5p and Tl 6p, and could mix or swap the make-up of the band edges.", "The remaining notes are on the crystal's structure and ground state.", "The ground state's two gaps alone don't show whether spin–orbit coupling has inverted the bands.", "Without spin–orbit coupling, the gap in r²SCAN+rVV10 of a compound of Pb, Bi or Po can be far wider than the real one, as it is in PbTe and Bi₂Te₃.", "With spin–orbit coupling a gap in r²SCAN+rVV10 is usually too narrow, unless the bands are inverted, so it needn't be nearer the real one than the gap without."], "values": {"filled_shells": {"Tl 6s": {"electrons_per_atom": 1.9, "centre_eV": -5.32, "lower_mark_eV": -6.8, "upper_mark_eV": -1.3}, "Tl 6p": {"electrons_per_atom": 1.2, "centre_eV": null, "lower_mark_eV": null, "upper_mark_eV": -1.3}, "Bi 6s": {"electrons_per_atom": 2.0, "centre_eV": -11.15, "lower_mark_eV": -13.1, "upper_mark_eV": -4.9}, "Bi 6p": {"electrons_per_atom": 2.6, "centre_eV": null, "lower_mark_eV": null, "upper_mark_eV": -2.1}, "Sb 5s": {"electrons_per_atom": 1.9, "centre_eV": -8.96, "lower_mark_eV": -12.3, "upper_mark_eV": -1.9}, "Sb 5p": {"electrons_per_atom": 2.7, "centre_eV": null, "lower_mark_eV": null, "upper_mark_eV": -2.2}, "Te 5s": {"electrons_per_atom": 1.8, "centre_eV": -11.2, "lower_mark_eV": -12.6, "upper_mark_eV": -7.6}, "Te 5p": {"electrons_per_atom": 4.3, "centre_eV": -2.62, "lower_mark_eV": -5.8, "upper_mark_eV": -0.9}}, "shares_within_0.3_eV_of_the_valence_band_top_percent": {"Te 5p": 60, "Tl 6s": 17, "Sb 5s": 7, "Sb 5p": 6, "Tl 6p": 3, "Bi 6p": 3, "Te 5s": 2, "Bi 6s": 1, "the rest": 2}, "shares_within_0.3_eV_of_the_conduction_band_bottom_percent": {"Sb 5p": 32, "Te 5p": 18, "Te 5s": 16, "Bi 6p": 15, "Tl 6p": 14, "Tl 6s": 1, "the rest": 3}, "shares_of_the_highest_filled_state_percent": {"Te 5p": 64, "Tl 6s": 21, "Sb 5s": 10, "Bi 6s": 1, "the rest": 3}, "shares_of_the_lowest_empty_state_percent": {"Sb 5p": 36, "Te 5s": 21, "Bi 6p": 17, "Tl 6p": 15, "Te 5p": 8, "the rest": 3}}, "structure": {"cell": {"a": 7.736, "b": 13.395, "c": 8.231, "beta": 108.23}, "sites": [["Tl", "2a", 0, 0, 0], ["Tl", "4g", 0, 0.3366, 0], ["Bi", "2d", 0, 0.5, 0.5], ["Sb", "4h", 0, 0.1671, 0.5], ["Te", "4i", 0.2342, 0, 0.7206], ["Te", "8j", 0.244, 0.3305, 0.7233]], "relaxed_in": "r²SCAN+rVV10", "starting_structure": "a calculated one from the Alexandria database"}, "ground_state": {"method": "r²SCAN+rVV10", "program": "our DFT code", "energy_above_hull_meV_per_atom": 1, "magnetic_order": "none"}, "notes_on_the_results": {"notes": ["Part of Tl 6p lies far down, among the s bands, which pull its lower mark down to −11.8 eV, and can pull its centre too, which comes out at −4.27 eV, so neither is given as a value.", "Part of Bi 6p lies far down, among the s bands, which pull its lower mark down to −9.2 eV, and can pull its centre too, which comes out at −3.86 eV, so neither is given as a value.", "Part of Sb 5p lies far down, among the s bands, which pull its lower mark down to −9.1 eV, and can pull its centre too, which comes out at −3.97 eV, so neither is given as a value."]}, "run_times": {"this_property": ["Our DFT code, r²SCAN+rVV10 single point with density of states (12 atoms, 100 k-points, 567-point k-mesh for the density of states): 39 s on 16 vCPUs (AMD EPYC)."]}}